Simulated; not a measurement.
{"reaction": "SnCl3(NHEt) → SnCl3(NH2) + C2H4", "what": "Loss of an alkene from NHEt in trichloro(ethylamido)tin, in the gas", "ligands": {"NHEt": "ethylamido", "NH2": "amido"}, "about": "Each species is calculated as one uncharged molecule in vacuum, in its lowest form found, whatever its form in a real solid, liquid or vapour. Molecules are chosen to fill series, and some have never been made.", "series": ["Loss of an alkene from NHEt in MCl3(NHEt), in the gas", "Loss of an alkene from X in SnCl3X, in the gas"], "method": {"program": "The DFT code, in Gaussian basis sets, with all electrons and scalar relativity (X2C).", "structures": "Shapes, conformers and spins were searched with the learned potential OrbMol-v2. The lowest few of each spin were then relaxed in PBE0-D3(BJ), which also gave the harmonic vibrations. That used x2c-TZVPPall on C and H, and the energies' basis on other atoms.", "energies": "Single points on those structures, each with a search for lower electronic states, in x2c-TZVPPall (quadruple zeta from K on) with added diffuse functions, and with no counterpoise correction. Open shells are unrestricted, and so is a singlet where that lowers it. Each species has the spin that is lowest in ωB97M-V, which is the main method. ωB97M(2) is a double hybrid.", "CCSD(T)": "On restricted Hartree–Fock orbitals, in x2c-TZVPPall, plus MP2's change on going to x2c-QZVPPall with added diffuse functions. Hf to Hg instead have cc-pwCVTZ-PP and cc-pwCVQZ-PP, with core potentials. The valence is correlated, with any shells just under it, and the rest is frozen. It isn't extrapolated to a complete basis.", "thermal_terms": "An ideal gas at 1 bar, of rigid rotors with PBE0-D3(BJ)'s unscaled harmonic vibrations. The entropy of modes under about 100 cm⁻¹ is damped by Grimme's formula. Only one conformer counts, so entropies and free energies of floppy molecules are rough. All the methods share these terms, and the spin–orbit shift.", "charges_and_bond_orders": "Intrinsic charges and spin populations come from the DFT code's own form of intrinsic atomic orbitals, and bond orders are Wiberg–Mayer indices in similar orbitals.", "spin_orbit_coupling": "Its shift is that of self-consistent two-component PBE0, in a triple-zeta basis with spin–orbit core potentials on heavy atoms. A light degenerate radical has its first-order lowering instead, and a free F, Cl or Br atom has its hydride's shift plus that lowering (an atom's from the DFT code's built-in PBE atom)."}, "check_against_measurements": "This kind of step is unchecked, as the check had no such case. On 16 measured enthalpies of reductive elimination (of H2, CH4, SiH4 or a halogen, mostly from groups 13 and 14), ωB97M-V is off by a mean of 11 kJ/mol (3.7%), and passes the marks that were set beforehand.", "check_of_the_search": "Of 139 random reactions that were searched again, with 2.5 times the effort and other random starts, 0 of 263 species and 2 of 32 saddles came out over 4 kJ/mol lower. The largest fall in a barrier was 41 kJ/mol (13%). The reaction enthalpies moved by a mean of 0.1 kJ/mol (0.04%). That leaves out 1 whose repeat hadn't ended.", "products_less_reactants": {"enthalpy_at_298_K_kJ_per_mol": {"ωB97M-V": 69.3, "PBE0-D3(BJ)": 83.3, "r²SCAN-D4": 73.9, "ωB97M(2)": 71.3, "CCSD(T)": 66.4}, "agreement": "The 5 values agree on its sign. They span 17 kJ/mol, or 24% of ωB97M-V's.", "its_parts_kJ_per_mol": {"ωB97M-V electronic energy": 81.6, "spin–orbit shift": 0.0, "PBE0-D3(BJ) zero-point energy": -16.3, "heating to 298 K": 4.0}, "PBE0-D3(BJ)_entropy_at_298_K_J_per_mol_K": 168, "ωB97M-V_Gibbs_energy_at_1_bar_kJ_per_mol": {"298 K": 19, "500 K": -16, "700 K": -52}, "D3(BJ)_dispersion's_part_of_PBE0's_value_kJ_per_mol": 12.7}, "barrier": {"path": "One step, in the reactant's spin, in which a hydrogen moves from the alkyl group's second carbon to the ligand's donor atom, whose bond to that group breaks. No other mechanism was searched, and one may be faster.", "search": "It's the lowest found in 16 tries with the learned potential OrbMol-v2, refined in PBE0-D3(BJ). Only the potential's own saddle, which lies close by, was followed downhill to both sides.", "check_against_measurements": "This kind of step is unchecked, as the check had no such case. A check on 9 measured activation energies (of β-hydride elimination from alkyls of B, Al and Ga, and of the decay of SiH4, Si2H6 and GeH4) missed its marks, as only 5 gave a saddle in PBE0. With ωB97M-V added for such saddles, 9 of the same cases give one, and ωB97M-V is off by a mean of 10 kJ/mol (6.3%), and most on Si2H6, whose saddle lies under its products. Its changes between like molecules are 83% off, and too few are clear for a verdict.", "from_the_separate_reactants_to_the_saddle_without_tunnelling": {"enthalpy_at_298_K_kJ_per_mol": {"ωB97M-V": 300.3, "PBE0-D3(BJ)": 260.6, "r²SCAN-D4": 240.3, "ωB97M(2)": 291.8, "CCSD(T)": 277.5}, "agreement": "The 5 values agree on its sign. They span 60 kJ/mol, or 20% of ωB97M-V's.", "its_parts_kJ_per_mol": {"ωB97M-V electronic energy": 316.1, "spin–orbit shift": 0.0, "PBE0-D3(BJ) zero-point energy": -16.6, "heating to 298 K": 0.7}, "PBE0-D3(BJ)_entropy_at_298_K_J_per_mol_K": 9, "ωB97M-V_Gibbs_energy_at_1_bar_kJ_per_mol": {"298 K": 298, "500 K": 297, "700 K": 296}, "D3(BJ)_dispersion's_part_of_PBE0's_value_kJ_per_mol": 2.6}, "saddle_in_PBE0-D3(BJ)": {"imaginary_wavenumber_cm⁻¹": 1223, "breaking": [{"bond": "C–H", "length_Å": 1.681, "order": 0.28}, {"bond": "N–C", "length_Å": 1.539, "order": 0.89}], "forming": [{"bond": "N–H", "length_Å": 1.159, "order": 0.59}], "moving_hydrogen's_intrinsic_charge_e": 0.28, "centre's_intrinsic_charge_e": 1.16, "atoms_Å": "Sn 0.000 0.000 0.000; Cl -1.559 0.873 -1.516; Cl -1.131 -1.413 1.463; Cl 1.478 -1.321 -1.216; C 3.330 2.231 1.596; C 2.441 2.070 0.437; N 1.346 1.280 1.175; H 3.295 3.161 2.150; H 2.126 1.137 2.020; H 4.277 1.706 1.601; H 2.009 2.973 0.004; H 2.824 1.429 -0.356; H 0.726 1.975 1.601"}}, "rates": {"method": "Transition-state theory for this one path, with no tunnelling or recrossing. It's capped where the step or its reverse would outrun the collisions of hard spheres 5 Å across. It's the forward rate alone, in the high-pressure limit, so a small molecule at a reactor's pressure can be far slower, and a surface far faster. The rates aren't checked against measurements, and an error of 10 kJ/mol changes one 8-fold at 300 °C. The methods share their entropies, whose error can be tenfold too, and isn't in the spread.", "200 °C": {"log10_of_the_rate_per_s": {"ωB97M-V": -19.8, "PBE0-D3(BJ)": -15.4, "r²SCAN-D4": -13.1, "ωB97M(2)": -18.8, "CCSD(T)": -17.3}, "spread_across_methods_in_powers_of_ten": 6.6, "in_ωB97M-V": {"set_by": "the saddle", "ΔH_kJ_per_mol": 300, "log10_of_the_prefactor_of_exp(−ΔH/RT)_per_s": 13.4}}, "300 °C": {"log10_of_the_rate_per_s": {"ωB97M-V": -13.9, "PBE0-D3(BJ)": -10.3, "r²SCAN-D4": -8.5, "ωB97M(2)": -13.2, "CCSD(T)": -11.9}, "spread_across_methods_in_powers_of_ten": 5.5, "in_ωB97M-V": {"set_by": "the saddle", "ΔH_kJ_per_mol": 300, "log10_of_the_prefactor_of_exp(−ΔH/RT)_per_s": 13.5}}, "400 °C": {"log10_of_the_rate_per_s": {"ωB97M-V": -9.8, "PBE0-D3(BJ)": -6.7, "r²SCAN-D4": -5.2, "ωB97M(2)": -9.2, "CCSD(T)": -8.1}, "spread_across_methods_in_powers_of_ten": 4.7, "in_ωB97M-V": {"set_by": "the saddle", "ΔH_kJ_per_mol": 300, "log10_of_the_prefactor_of_exp(−ΔH/RT)_per_s": 13.5}}}, "species": [{"species": "SnCl3(NHEt)", "name": "trichloro(ethylamido)tin", "formula": "C2H6Cl3NSn", "spin": "singlet", "starts_relaxed": {"by the learned potential": 24, "by DFT, until clearly higher": 3}, "in_PBE0-D3(BJ)": {"bonds_to_the_centre": [{"ligand": "Cl", "count": 2, "distances_Å": {"Sn–Cl": 2.305}, "bond_order": 0.84, "relaxed_force_constant_N_per_m": 237, "ligand's_intrinsic_charge_e": -0.35}, {"ligand": "Cl", "count": 1, "distances_Å": {"Sn–Cl": 2.317}, "bond_order": 0.8, "relaxed_force_constant_N_per_m": 222, "ligand's_intrinsic_charge_e": -0.37}, {"ligand": "NHEt", "count": 1, "distances_Å": {"Sn–N": 1.998}, "bond_order": 0.86, "relaxed_force_constant_N_per_m": 272, "ligand's_intrinsic_charge_e": -0.27}], "angles_degrees": {"Cl–Sn–Cl": [106, 108, 109], "Cl–Sn–N": [107, 112, 114]}, "centre's_charge_e": {"intrinsic": 1.35, "Bader": 2.08}, "dipole_moment_D": 3.12, "highest_filled_level_eV": -7.69, "orbital_gap_eV": 5.4, "zero_point_energy_kJ_per_mol": 226.4, "entropy_at_298_K_J_per_mol_K": 444, "strongest_harmonic_infrared_bands_[cm⁻¹,km/mol]": [[388, 122], [432, 34], [499, 60], [1120, 35], [3009, 50]], "atoms_Å": "Sn 0.000 0.000 0.000; Cl -2.050 -0.427 -0.964; Cl -0.235 1.687 1.571; Cl 0.643 -1.879 1.161; C 3.247 0.663 -0.039; C 2.446 1.267 -1.170; N 1.271 0.453 -1.474; H 4.158 1.235 0.137; H 2.684 0.674 0.901; H 3.517 -0.370 -0.261; H 2.190 2.305 -0.926; H 3.060 1.295 -2.076; H 0.758 0.803 -2.274"}}, {"species": "SnCl3(NH2)", "name": "amidotrichlorotin", "formula": "H2Cl3NSn", "spin": "singlet", "starts_relaxed": {"by the learned potential": 24, "by DFT, until clearly higher": 4}, "in_PBE0-D3(BJ)": {"bonds_to_the_centre": [{"ligand": "Cl", "count": 1, "distances_Å": {"Sn–Cl": 2.312}, "bond_order": 0.8, "relaxed_force_constant_N_per_m": 229, "ligand's_intrinsic_charge_e": -0.37}, {"ligand": "Cl", "count": 2, "distances_Å": {"Sn–Cl": 2.297}, "bond_order": 0.85, "relaxed_force_constant_N_per_m": 243, "ligand's_intrinsic_charge_e": -0.35}, {"ligand": "NH2", "count": 1, "distances_Å": {"Sn–N": 1.997}, "bond_order": 0.87, "relaxed_force_constant_N_per_m": 282, "ligand's_intrinsic_charge_e": -0.31}], "angles_degrees": {"Cl–Sn–Cl": [107, 110], "Cl–Sn–N": [108, 116]}, "centre's_charge_e": {"intrinsic": 1.38, "Bader": 2.09}, "dipole_moment_D": 2.46, "highest_filled_level_eV": -8.63, "orbital_gap_eV": 6.19, "zero_point_energy_kJ_per_mol": 76.0, "entropy_at_298_K_J_per_mol_K": 393, "strongest_harmonic_infrared_bands_[cm⁻¹,km/mol]": [[388, 62], [398, 69], [560, 129], [671, 35], [3539, 33]], "atoms_Å": "Sn 0.000 0.000 0.000; Cl 1.933 0.566 1.136; Cl -1.257 1.912 -0.206; Cl -1.106 -1.552 1.283; N 0.264 -0.766 -1.825; H 0.830 -1.606 -1.812; H 0.695 -0.105 -2.460"}}, {"species": "C2H4", "name": "ethylene", "formula": "C2H4", "smiles": "C=C", "spin": "singlet"}], "run_times": ["search over shapes, conformers and spins, with the learned potential OrbMol-v2, 3 runs (6 to 13 atoms): 14 to 62 s each on 4 vCPUs (AMD EPYC).", "PBE0-D3(BJ) relaxations and vibrations, in the DFT code (13 atoms): 386 s on 8 vCPUs (AMD EPYC).", "single points in four functionals, with PBE0's charges and bond orders, in the DFT code, 2 runs (13 atoms): 131 to 259 s each on 8 vCPUs (AMD EPYC).", "PBE0-D3(BJ) relaxations and vibrations, in the DFT code, 2 runs (6 to 7 atoms): 10 to 426 s each on 4 vCPUs (AMD EPYC).", "single points in four functionals, with PBE0's charges and bond orders, in the DFT code, 2 runs (6 to 7 atoms): 17 to 80 s each on 4 vCPUs (AMD EPYC).", "PBE0 single points without and with spin–orbit coupling, in the DFT code, 4 runs (6 to 13 atoms): 3 to 35 s each on 4 vCPUs (AMD EPYC).", "CCSD(T) in a triple-zeta basis, and MP2 in a quadruple-zeta one, in the DFT code, 3 runs (7 to 13 atoms): 26 to 231 s each on 16 vCPUs (AMD EPYC, Intel Xeon).", "CCSD(T) in a triple-zeta basis, and MP2 in a quadruple-zeta one, in the DFT code (6 atoms): 5 s on 4 vCPUs (AMD EPYC).", "search for the saddle point, with the learned potential OrbMol-v2 (13 atoms): 198 s on 4 vCPUs (AMD EPYC).", "PBE0-D3(BJ) saddle search and vibrations, in the DFT code (13 atoms): 191 s on 8 vCPUs (AMD EPYC)."]}